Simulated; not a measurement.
{"formula": "ScRhIrSn", "space_group": "I-4m2", "property": "Mössbauer parameters", "of": {"nucleus": "119Sn"}, "method": {"name": "r²SCAN", "program": "dft", "known_error": "In our tests its isomer shifts missed 27 measured ones by 0.12 mm/s on average, and its splittings were typically a quarter off, and too large for tin(II)."}, "notes": ["The parameters are for atoms at rest. Velocities are for the γ ray of 23.87 keV. The splitting has the sign of eQVzz, for the excited level's tabulated quadrupole moment Q of −132 mb (Stone, IAEA, INDC(NDS)-0833, 2021).", "The isomer shift is against CaSnO₃ or SnO₂, from the density at the nucleus by a straight line that is fitted to the measured shifts of 27 sites. How well it ranks similar crystals hasn't been tested.", "Spin–orbit coupling is left out, which can move the gradients at and beside Ir and Sn. In our tests it moved some heavy elements' by next to nothing, and Bi's in Bi₂Se₃ by over half."], "values": {"sites": {"Sn": {"isomer_shift_mm_per_s": 1.3, "quadrupole_splitting_mm_per_s": -0.06, "Vzz_1e21_V_per_m2": 0.75, "asymmetry": 0, "Vzz_axis": "along c"}}}, "structure": {"cell": {"a": 4.312, "c": 7.086}, "sites": [["Sc", "2a", 0, 0, 0], ["Rh", "2c", 0, 0.5, 0.25], ["Ir", "2d", 0, 0.5, 0.75], ["Sn", "2b", 0, 0, 0.5]], "relaxed_in": "r²SCAN", "starting_structure": "a calculated one from the Alexandria database"}, "ground_state": {"method": "r²SCAN", "program": "dft", "energy_above_hull_meV_per_atom": 0, "magnetic_order": "none"}, "notes_on_the_results": {"notes": ["By Löwdin's projections, Sn's valence shell holds 1.32 s and 2.93 p electrons, of which the p orbital along the axis of Vzz holds 0.99 electrons, and the two across it 0.97 each on average. These counts move charge from anions to cations, so they compare only between sites with like neighbours, and to about 0.03 electron. In our tests an imbalance of under 0.2 electron followed the gradient poorly. In a few test crystals an s electron was worth about +3.6 mm/s of shift, and a p electron −0.4."]}, "run_times": {"this_property": ["r²SCAN single point with electric field gradients (4 atoms, 16,000 k-points): 24 s on 16 vCPUs (AMD EPYC).", "r²SCAN single point with electric field gradients (4 atoms, 19×19×19 k-mesh): 39 s on 4 vCPUs (AMD EPYC).", "r²SCAN single point (4 atoms, 3,456 k-points): 42 s on 4 vCPUs (AMD EPYC).", "Together these used 12 vCPU-minutes."]}}